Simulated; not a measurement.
{"formula": "MgZr2Cu", "space_group": "P4mm", "property": "electric field gradients and quadrupole couplings", "method": {"name": "r²SCAN", "program": "dft", "known_error": "In our tests on 74 crystals, 83 quadrupole couplings of various elements lay typically 10% from the measured ones, and within 25% four times in five, though small ones can be far off."}, "notes": ["The gradients are for atoms at rest. Vzz is the tensor's principal value of largest size. A coupling is the size of eQVzz/h, for the isotope's tabulated quadrupole moment Q (Stone, IAEA, INDC(NDS)-0833, 2021). A site's number counts its element's sites in the structure's order."], "caution": "Some of these results are doubtful; see the notes after them.", "values": {"sites": {"Mg": {"Vzz_1e21_V_per_m2": -0.64, "asymmetry": 0.0, "isotope": "25Mg", "quadrupole_coupling_size_MHz": 3.1, "highest_NQR_line_MHz": 0.93}, "Zr1": {"Vzz_1e21_V_per_m2": -2.2, "asymmetry": 0.0, "isotope": "91Zr", "quadrupole_coupling_size_MHz": 9.37, "highest_NQR_line_MHz": 2.81}, "Zr2": {"Vzz_1e21_V_per_m2": -0.72, "asymmetry": 0.0, "isotope": "91Zr", "quadrupole_coupling_size_MHz": 3.05, "highest_NQR_line_MHz": 0.914}, "Cu": {"Vzz_1e21_V_per_m2": -1.22, "asymmetry": 0.0, "Vzz_axis": "along c", "isotope": "63Cu", "quadrupole_coupling_size_MHz": 6.5, "highest_NQR_line_MHz": 3.25}}}, "structure": {"cell": {"a": 3.16, "c": 7.981}, "sites": [["Mg", "1a", 0, 0, 0], ["Zr", "1a", 0, 0, 0.4166], ["Zr", "1b", 0.5, 0.5, 0.6918], ["Cu", "1b", 0.5, 0.5, 0.1991]], "relaxed_in": "r²SCAN", "starting_structure": "a calculated one from the Alexandria database"}, "ground_state": {"method": "r²SCAN", "program": "dft", "energy_above_hull_meV_per_atom": 33, "magnetic_order": "none"}, "notes_on_the_results": {"notes": ["By Löwdin's projections, Cu's d orbitals hold 9.75 electrons, and dxy + dx²−y² − (dxz + dyz)/2 − dz² is −0.02, with z along the axis of Vzz. These counts move charge from anions to cations, so they compare only between sites with like neighbours, and to about 0.03 electron. A positive imbalance makes Vzz more positive, but uneven p orbitals, which aren't counted, often outweigh it.", "At Mg, Zr1 and Zr2, a coarser mesh of k-points may change the gradient by up to a quarter, or by 0.04 × 10²¹ V/m² where it is small."]}, "run_times": {"this_property": ["r²SCAN single point with electric field gradients (4 atoms, 12,500 k-points): 24 s on 16 vCPUs (AMD EPYC).", "r²SCAN single point with electric field gradients (4 atoms, 4,732 k-points): 35 s on 4 vCPUs (AMD EPYC).", "r²SCAN single point (4 atoms, 2,700 k-points): 32 s on 4 vCPUs (AMD EPYC).", "Together these used 11 vCPU-minutes."]}}